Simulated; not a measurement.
{"formula": "AgCoO2", "space_group": "P6_3/mmc", "property": "point defect", "of": {"defect": "interstitial O"}, "method": {"name": "DD-RSH-CAM supercell at one k-point, with the atoms held where r²SCAN left them after a search in PBEsol, and corrected for its size", "program": "VASP 6.6.1, with our DFT code for the band gap and the permittivities, and pydefect 0.10.1 for the correction"}, "notes": ["Charges from 0 to −2 were calculated, in a supercell of 96 atoms whose images lie 9.9 Å apart. There, at one mean-value k-point, away from Γ, VASP relaxed eleven defect structures with PBEsol, and then, with r²SCAN, the best at each charge that the defect held. A relaxation stops, often at its first step in the second functional, once it is predicted to gain under 4 meV more in the first or 8 meV in the second, and that gain is counted. One that runs out of steps may have up to 50 meV left. The size correction (after Kumagai and Oba) uses a static permittivity of 11.3 to 13.0 by axis.", "VASP then ran DD-RSH-CAM on three of the defect's structures and on the perfect cell, with the atoms held. Those are the states that were stable in r²SCAN or might become so, and the hybrid hasn't tested any other charge. The valence-band top is the perfect cell's highest level, moved by r²SCAN's step from its k-point to the true top, and the gap of 3.4 eV is DD-RSH-CAM's by our DFT code. DD-RSH-CAM's share of exact exchange falls from 100% at short range to 10% at long range, which is the inverse of the crystal's electronic permittivity, and is half way between at 0.3 Å. Where a band edge is made of d levels whose shell isn't full, DD-RSH-CAM's gap can be far too wide: by 1 to 3 eV in the monoxides from MnO to NiO (Liu et al., 2020, J. Phys.: Condens. Matter 32, 015502). In our tests it is 0.7 eV too wide in TiO₂, whose shell is empty, and in LiCoO₂, whose cobalt has no moment, it is 6.5 eV where HSE06 gives 4.2.", "Only its likeliest places were calculated, so a lower one may have been missed. Only the nearest neighbours are listed, so longer bonds may be left out. The host's Co may turn high-spin beside a defect, which wasn't sought, so lower states may have been missed.", "The remaining notes are on the crystal's structure and ground state.", "r²SCAN puts Cu's and Ag's filled d levels too high, so such a compound's gap is typically 0.8 to 1.5 eV too narrow, and can close."], "caution": "Some of these results are doubtful; see the notes after them.", "values": {"host_band_gap_eV": 3.38, "stable_charges": [0], "further_charges_may_be_stable": true, "transition_levels": []}, "structure": {"cell": {"a": 2.859, "c": 12.282}, "sites": [["Ag", "2c", "1/3", "2/3", 0.25], ["Co", "2a", 0, 0, 0], ["O", "4f", "1/3", "2/3", 0.0778]], "relaxed_in": "r²SCAN", "starting_structure": "a calculated one from the Materials Project"}, "ground_state": {"method": "r²SCAN", "program": "our DFT code", "energy_above_hull_meV_per_atom": 0, "magnetic_order": "none"}, "notes_on_the_results": {"notes": ["The defect is neutral at every Fermi level, with no level found in the gap. No positive state was found to be stable in the gap. No negative state was found to be stable in the gap (though the crossing (0/−2) lies only 0.04 eV inside the conduction band).", "Counting from the valence-band top, the study from r²SCAN's energies, in HSE06's gap of 2.8 eV, has (0/−1) at 2.43 eV; (−1/−2) at 2.53 eV. That puts (0/−1) 0.34 eV and (−1/−2) 0.24 eV below HSE06's conduction-band bottom. Not all of that study's levels are settled.", "At a charge of 0, it has 1 O at 1.44 Å.", "At a charge of 0, DD-RSH-CAM leaves a force of 2.2 eV/Å, net of any in the perfect cell, on an atom, so that state might gain up to some tenths of an eV by relaxing.", "This method has missed carriers that trap themselves on low-spin Co in its oxides, so it may miss one on Co here, and a level near a band edge may in truth be deeper. No run was made at a positive charge, since the search stops where PBEsol shows no level of the defect's own for more holes, so such a state isn't ruled out. Not every starting structure settled in the search for a distortion that traps a hole at a charge of −2, so a lower state at a charge of −1 may have been missed."], "on_the_method": {"known_error": "This sort of defect wasn't checked systematically, but donors' levels deeper than 0.1 eV were 0.4 eV from measured ones on average, and anion vacancies' 0.2 eV."}}, "run_times": {"this_property": ["Our DFT code, r²SCAN DFPT permittivity and Born charges with their ground state (8 atoms, 363 k-points, further k-points of its own for the field's response): 32 s on 4 vCPUs (Intel Xeon 6975P-C).", "Our DFT code, RPA@r²SCAN dielectric matrix at one q-point with its ground state (8 atoms, 9 k-points, 781 empty bands, 150 eV screening cutoff): 15 s on 4 vCPUs (Intel Xeon).", "Our DFT code, DD-RSH-CAM single point (8 atoms, 300 k-points): 43 s on 16 vCPUs (Intel Xeon).", "Our DFT code, DD-RSH-CAM's screened stand-in single point with band energies (8 atoms, 300 k-points, bands at 4 k-points): 2.0 min on 16 vCPUs (Intel Xeon).", "Our DFT code, r²SCAN single point (8 atoms, 128 k-points): 3 s on 4 vCPUs (AMD EPYC 9R45).", "Our DFT code, HSE06 single point with band energies (8 atoms, 300 k-points, bands at 4 k-points): 50 s on 16 vCPUs (Intel Xeon).", "Our DFT code, r²SCAN single point with band energies (8 atoms, 300 k-points, bands at 4 k-points): 6 s on 4 vCPUs (Intel Xeon).", "Our DFT code, r²SCAN DFPT Γ-point phonons, permittivity and Born charges with their ground state (8 atoms, 363 k-points, further k-points of its own for the field's response): 21 s on 16 vCPUs (AMD EPYC).", "pydefect, finite-size charge corrections, 8 runs: 2 to 3 s each on 4 vCPUs, summing to 18 s.", "Its runs, timed or not, include those on the perfect crystal, and the semilocal search for the defect's structures."]}}